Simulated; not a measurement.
{"formula": "(NH4)2CuF4·2H2O", "space_group": "C2/c", "property": "effective masses", "method": {"name": "r²SCAN+rVV10 without spin–orbit coupling or phonons, as the bare bands' conductivity masses, averaged over each edge's carriers at 300 K", "program": "The DFT code and BoltzTraP2 26.3.1"}, "notes": ["A carrier's mass is the harmonic mean over directions.", "The distance to the next band is the least at one k-point, among the states within 0.1 eV of the edge.", "The moments are held in their order, which a real crystal may have lost at 300 K. Another order, even of nearly the same energy, can halve or double a heavy mass.", "Values are capped at 50 mₑ. A heavier mass is only rough, and the interpolation's noise can make it far too light.", "The remaining notes are on the crystal's structure and ground state.", "r²SCAN binds monovalent Cu in oxides too weakly against divalent Cu and the metal, by about 0.1 eV for each Cu atom in our test against measurement. So it makes Cu₂O unstable against CuO and Cu, though the real one is stable.", "Without a U, the gap in r²SCAN+rVV10 of a compound with moments on an open d shell can be several times too narrow.", "r²SCAN+rVV10 can choose the wrong magnetic order, or give one to a crystal that really has none."], "caution": "Some of these results are doubtful; see the notes after them.", "values": {"electron_mass_mₑ": 42, "electron_masses_by_direction_mₑ": {"along c": 14, "normal to the bc plane": "over 50", "along b": "over 50"}, "electron_density_of_states_mass_mₑ": 22, "effective_density_of_conduction_states_at_300_K_per_cm3": 2.6e+21, "distance_to_the_next_conduction_band_of_its_spin_eV": 0.0, "hole_mass_mₑ": 22, "hole_masses_by_direction_mₑ": {"along [101]": 7.6, "across that direction": "over 50"}, "hole_density_of_states_mass_mₑ": 17, "effective_density_of_valence_states_at_300_K_per_cm3": 1.8e+21, "distance_to_the_next_valence_band_of_its_spin_eV": 0.0}, "structure": {"cell": {"a": 10.567, "b": 8.957, "c": 7.098, "beta": 107.22}, "sites": [["N", "8f", 0.204, 0.0543, 0.0147], ["H", "8f", 0.026, 0.3719, 0.6042], ["H", "8f", 0.1134, 0.0138, 0.9273], ["H", "8f", 0.1368, 0.2515, 0.6078], ["H", "8f", 0.1909, 0.1345, 0.1117], ["H", "8f", 0.2505, 0.1037, 0.9211], ["H", "8f", 0.2577, 0.0336, 0.5922], ["Cu", "4e", 0, 0.2869, 0.25], ["O", "8f", 0.0437, 0.2808, 0.5379], ["F", "4e", 0, 0.0734, 0.25], ["F", "4e", 0, 0.5017, 0.25], ["F", "8f", 0.2202, 0.2943, 0.2668]], "relaxed_in": "r²SCAN+rVV10", "starting_structure": "a measured one from the Crystallography Open Database"}, "ground_state": {"method": "r²SCAN+rVV10", "program": "dft", "energy_above_hull_meV_per_atom": 3, "magnetic_order": "antiferromagnetic"}, "notes_on_the_results": {"notes": ["Electrons: 14.2 mₑ along c, 1800 normal to the bc plane and 1900 along b, with a harmonic mean of 41.8. Their density-of-states mass, with all bands and valleys, is 22.2 mₑ. Two bands of one spin meet at the edge, to within 5 meV.", "Holes: 7.57 mₑ along [101] and over 670 across that direction, with a harmonic mean of 22.3. Their density-of-states mass, with all bands and valleys, is 17.2 mₑ. At the edge's own wavevector, the next band of its spin lies 0.10 eV lower. Among the states within 0.1 eV of the edge, that vertical distance falls to zero.", "The gap of these bands, 1.65 eV, is well under HSE06's, 4.97, but HSE06 can overstate the gaps of such compounds, so either may be the nearer.", "The magnetic cell is twice as large as the crystal's primitive cell. That folds the bands, so the next band can be the same one, brought from another wavevector."], "on_the_method": {"known_error": "We have no test on magnets or on crystals of molecules or on bands as narrow as its electrons' and holes', whose masses depend strongly on the functional, and whose real carriers often hop as small polarons."}}, "run_times": {"this_property": ["r²SCAN+rVV10 single point with band energies, 5 runs (84 atoms, 72 k-points, spin-polarised): from 65 s (bands at 32 k-points) to 4.6 min (bands at 320 k-points) on 16 vCPUs, summing to 13 min.", "BoltzTraP2, band interpolation and Boltzmann transport (84 atoms, 8 bands, 136 irreducible k-points): 3 s on 4 vCPUs (Intel Xeon).", "Together these used 3.4 vCPU-hours."]}}